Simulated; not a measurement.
{"formula": "Pr5NiPb3", "space_group": "P6_3/mcm", "property": "magnetic ground state among collinear orders", "method": {"name": "r²SCAN", "program": "our DFT code", "known_error": "On metals with no moment on V to Ni or in an f shell in our tests, it told rightly whether a magnet has a net moment or is an antiferromagnet in 4 of 7, gave moments to 7 of 18 that have no magnetic order, and made weak magnets' moments several times too large. Its competing phases and elements may have used any of our builds. Put on one zero, their energies agreed within 0.13 meV per atom in nine of ten, but about one magnetic run in fifty ended in another state."}, "notes": ["The moments are spins alone, and a site's is that within a sphere whose radius is about 0.4 of its atom's shortest bond.", "A label such as Pr1 counts that element's sites, in the structure's order.", "The values with spin–orbit coupling rest on a further run, with no atom moved and the spins started along c. All the others leave it out. That run, and the one without it on the same k-points, are VASP's in r²SCAN, since our DFT code can't add it with our PAW files that hold 4f electrons in the core. VASP's hold them there too.", "The polarisation is averaged over about 0.1 eV.", "Pr is calculated as trivalent, with its 4f electrons held in the core, so their moment and levels are left out. Its PAW file is pslibrary's, regenerated with an added f projector that was set by agreement with VASP.", "The ground state's values with spin–orbit coupling are our DFT code's without it, plus the changes that VASP finds in r²SCAN, since our DFT code can't add it with our PAW files that hold 4f electrons in the core."], "caution": "Some of these results are doubtful; see the notes after them.", "values": {"magnetic_order_without_4f_moments": "ferromagnetic", "kind_of_order_is_decided_in_this_method": false, "net_moment_without_4f_moments_μB_per_formula_unit": 0.7, "magnetisation_without_4f_moments_T": 0.029, "site_moments_without_4f_moments_μB": {"Pr1": 0.08, "Pr2": 0.05}, "spin_polarisation_at_fermi_level_percent_without_4f_moments": 35, "with_spin_orbit": {"net_spin_moment_without_4f_moments_μB_per_formula_unit": 0.29}, "without_it_on_the_same_k_points": {"net_spin_moment_without_4f_moments_μB_per_formula_unit": 0.13}, "list_of_orders": [{"order": "parallel spins", "energy_meV_per_magnetic_atom": -1.5}, {"order": "no moments", "energy_meV_per_magnetic_atom": 0}]}, "structure": {"cell": {"a": 9.509, "c": 7.065}, "sites": [["Pr", "4d", "1/3", "2/3", 0], ["Pr", "6g", 0.2393, 0, 0.25], ["Ni", "2b", 0, 0, 0], ["Pb", "6g", 0.6003, 0, 0.25]], "relaxed_in": "r²SCAN", "starting_structure": "a calculated one from the Materials Project"}, "ground_state": {"method": "r²SCAN", "program": "our DFT code", "energy_above_hull_meV_per_atom": 38}, "notes_on_the_results": {"notes": ["By their coarse meshes of k-points, the list's energies can be several meV off.", "Its only moments lie outside the 4f shells of Pr. The real crystal's order would be set by the 4f moments, which are left out.", "The magnetic order is undecided, since the lowest states are too close to rank with confidence. One of them has no moments, and the values are for another. DFT often gives a metal weak moments, outside its 4f shells, that the real one lacks, so this one's may not be real. In the real crystal, ordered 4f spins can induce such weak moments, and set their order.", "This is the lowest state found from seven collinear starts. The list's distances and energies, per Pr, are from rougher runs with fewer k-points, on the structure relaxed from parallel spins. With the full k-points, and relaxed only where that promised a gain, the best other state lies 1.7 meV per Pr higher.", "Its states at the Fermi level have no value with spin–orbit coupling, since the ground state and the further runs with it and without it don't all have the same net moment, which may or may not be the coupling's doing."]}}